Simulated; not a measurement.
{"material": "amorphous SiO₂/largely crystalline HfO₂ with an oxide layer of 75% Ca and 25% Li", "family": "dipole layers between amorphous silica and largely crystalline hafnia", "design": {"dopant": "Ca", "codopant": "Li", "share": 25}, "added_cations_1e14_per_cm2": {"Ca": 5.44, "Li": 1.81}, "method": "Learned potentials made this structure. NEP89 quenched the two films, and PET-MAD relaxed them, and then, with every mass set to 25 u, melted the middle of the stack at 5000 K, held it at 3200 K for 4.5 ps, cooled it to 1400 K in 9 ps and then to 100 K, and relaxed it. r²SCAN at 500 eV (PAW, Γ point, dipole correction) then relaxed it for up to 12 steps, towards 0.12 eV/Å. Atoms tagged 0 stayed where the potentials put them, and those tagged 2 moved as one body. The undoped stacks' and crystalline oxides' values were calculated beforehand in the DFT code, with the same PAW files. A threshold shift is the vacuum step of a blank, which is the same stack with a layer of HfO₂, less this stack's.", "check_against_measurements": "This method missed its check: for six elements, differences between mean shifts were 0.32 V off, where 0.25 was allowed and predicting no change gives 0.44. That supports a large change's direction, and not its size. The other quantities are unchecked. No measured shift was compared for Ca. No measured shift was compared for Li.", "limits": "There is no silicon channel, gate metal or fixed charge, and the layer was put at the interface by hand. The potentials have no explicit long-range electrostatics. PET-MAD's energies favour large dipoles more than r²SCAN's do, so it probably exaggerates differences between layers. The slab's free faces can set its gap. The melt's height is fixed by an assumed volume for each oxide, which the added thickness mostly repeats.", "note": "This is one small glass. Its step scatters from glass to glass by 0.6 to 1.2 V, depending on the layer, so only the mean of many is a prediction. A state's shares are as the DFT code divides it among the atoms, and another division would give other shares.", "zero_of_the_shifts": "The blank only adds HfO₂ to HfO₂, which should shift nothing, yet its vacuum step lies 0.26 ± 0.05 V from that of the stack with no layer, for an unknown cause. So the zero of these shifts is unsure by about that much, and those from the blank were mostly more negative than the measured ones.", "threshold_shift_of_all_cells_V": {"mean": -0.834, "standard_error": 0.082, "cells": 124, "mean_from_the_stack_with_no_layer": -0.563}, "r2SCAN": {"vacuum_step_hafnia_less_silica_eV": -0.902, "slab_gap_eV": 4.477, "highest_filled_state_shares": {"O": 0.94, "Si": 0.05, "Hf": 0.0, "Ca": 0.02, "Li": 0.0}, "lowest_empty_state_shares": {"O": 0.4, "Si": 0.0, "Hf": 0.6, "Ca": 0.0, "Li": 0.0}, "threshold_shift_V": -0.494, "largest_force_left_eV_per_angstrom": 0.152, "dopants": {"Ca": {"effective_coordination_number": 4.84, "oxygen_bond_angstrom": 2.336, "share_of_its_oxygens_on_Si": 0.5, "share_of_its_oxygens_on_Hf": 0.65}, "Li": {"effective_coordination_number": 2.84, "oxygen_bond_angstrom": 1.88, "share_of_its_oxygens_on_Si": 0.5, "share_of_its_oxygens_on_Hf": 0.5}}, "Si_O_Si_bridges": 41, "oxygens_on_one_Si": 14, "O_O_bonds": 0}, "structure_from_the_learned_potentials": {"cell_angstrom": [10.5, 10.5, 28.0], "elements": "O O Si O Si O O O O O Si Si O O O O O O O Si O O Si O O O O O Si O O O O Si O Si O Si O O Si O O O Si O O O Si O Si Si Si Si Si O O O O O O O O O Si Si Si Si O Si O Si O O O Hf O O O O O O O Hf Hf O O O O O Hf Hf O O O O O O Hf Hf O O Hf O Hf O O Hf Hf O Hf Hf O O Hf O Hf O O Hf O O O O O O Hf O Hf O O Hf O O O Hf O Hf Hf O O Hf Hf O Ca Ca O O Li O Ca O Ca Ca O O Ca O Li", "tags": "111011001000011111000100110010101011101010011011010000000011000001111111212212121112222111212211112111111221122112221222212122221122111211222112111111111111111", "positions_angstrom": [[3.926, 2.915, 15.792], [10.246, 4.767, 9.528], [2.452, 0.334, 9.399], [2.556, 7.418, 8.672], [2.808, 4.113, 15.581], [1.631, 3.631, 14.622], [2.048, 0.667, 7.845], [3.734, 3.728, 5.911], [1.528, 9.544, 9.83], [0.396, 8.59, 7.627], [4.088, 7.032, 8.322], [5.14, 9.681, 6.793], [4.251, 5.845, 7.234], [5.84, 2.75, 12.886], [5.832, 10.105, 12.738], [5.936, 2.162, 17.463], [0.01, 7.455, 9.758], [0.859, 6.021, 11.605], [7.866, 5.01, 7.522], [4.957, 4.532, 6.596], [5.914, 10.472, 7.994], [8.272, 0.038, 9.193], [1.022, 4.642, 8.485], [4.654, 8.32, 7.532], [7.382, 1.725, 11.005], [6.592, 8.994, 10.327], [7.579, 8.41, 7.823], [7.849, 2.363, 8.262], [0.678, 2.097, 11.186], [9.134, 9.117, 5.751], [1.303, 3.589, 11.644], [1.551, 3.405, 7.573], [7.149, 4.296, 9.868], [1.189, 8.236, 8.975], [7.661, 8.296, 12.886], [10.132, 6.102, 10.484], [5.055, 7.764, 12.1], [7.139, 3.821, 8.342], [3.45, 5.523, 11.758], [9.204, 5.132, 5.379], [2.044, 4.952, 11.162], [6.347, 9.361, 5.717], [3.873, 10.435, 6.12], [2.245, 4.905, 9.543], [6.382, 8.803, 11.979], [7.524, 7.031, 5.636], [6.099, 5.527, 11.82], [1.904, 1.578, 10.3], [2.306, 0.413, 6.261], [3.955, 0.15, 9.788], [7.704, 5.474, 5.974], [7.001, 9.549, 8.817], [0.225, 5.644, 5.767], [2.143, 3.384, 6.031], [7.676, 8.526, 6.198], [5.615, 3.677, 7.813], [6.231, 4.824, 5.567], [2.024, 1.841, 5.528], [4.816, 6.604, 9.711], [9.841, 2.053, 10.199], [0.423, 7.21, 5.311], [0.58, 5.734, 7.361], [1.295, 9.807, 5.596], [1.266, 4.502, 5.202], [0.193, 8.676, 6.036], [4.801, 6.37, 11.319], [7.506, 5.021, 11.238], [8.374, 1.575, 9.661], [8.643, 6.168, 11.082], [7.339, 1.674, 18.155], [8.295, 1.907, 13.69], [7.371, 2.484, 12.537], [9.08, 6.765, 20.963], [0.19, 2.726, 18.849], [7.331, 9.517, 22.736], [5.583, 8.228, 22.357], [3.908, 0.121, 19.114], [2.085, 4.245, 20.773], [2.941, 9.703, 14.366], [3.834, 1.835, 22.795], [3.854, 2.829, 18.869], [10.48, 8.513, 14.272], [2.161, 7.707, 16.678], [9.087, 2.986, 22.361], [0.332, 0.401, 21.262], [5.588, 4.236, 20.776], [0.336, 1.835, 22.79], [8.726, 2.065, 17.386], [0.324, 0.043, 19.157], [9.542, 10.033, 16.978], [9.081, 8.229, 22.355], [9.122, 9.065, 18.578], [3.828, 9.519, 22.731], [7.332, 7.077, 22.783], [3.844, 5.379, 19.045], [1.98, 2.248, 17.31], [5.58, 5.064, 17.087], [7.286, 8.122, 18.535], [7.332, 5.646, 21.257], [0.222, 1.152, 17.404], [7.296, 0.214, 18.897], [2.185, 4.844, 16.996], [5.443, 9.166, 18.435], [0.563, 0.741, 15.322], [2.012, 9.016, 18.721], [3.83, 7.079, 22.783], [3.832, 4.274, 22.728], [1.953, 3.766, 18.733], [1.452, 9.354, 15.448], [0.328, 9.52, 22.727], [3.831, 5.648, 21.257], [7.25, 6.427, 17.192], [7.266, 5.4, 19.103], [7.336, 1.833, 22.798], [3.833, 0.401, 21.269], [0.334, 4.276, 22.724], [3.814, 6.441, 17.231], [5.586, 9.487, 20.778], [2.083, 6.767, 20.959], [5.587, 2.983, 22.363], [2.085, 1.515, 20.975], [5.051, 10.271, 16.798], [5.582, 6.761, 20.966], [0.285, 7.97, 18.675], [2.08, 9.491, 20.773], [9.085, 4.24, 20.773], [2.085, 2.987, 22.359], [5.586, 1.512, 20.982], [3.854, 1.383, 17.394], [0.398, 1.452, 12.607], [9.083, 1.515, 20.977], [7.334, 0.398, 21.27], [0.347, 5.215, 19.089], [3.697, 5.464, 15.205], [8.834, 5.009, 17.076], [2.081, 8.231, 22.352], [5.415, 7.65, 16.814], [5.562, 3.945, 18.741], [0.332, 5.65, 21.251], [7.337, 4.273, 22.731], [9.076, 9.49, 20.776], [9.088, 3.967, 18.714], [8.655, 7.22, 14.452], [0.333, 7.08, 22.779], [4.972, 1.132, 11.415], [5.667, 4.296, 14.817], [8.811, 7.582, 16.438], [9.933, 5.828, 14.16], [1.722, 1.718, 14.218], [3.779, 8.006, 18.741], [0.24, 6.322, 17.029], [8.156, 3.95, 12.26], [9.513, 0.091, 13.784], [4.985, 9.159, 14.808], [2.085, 10.307, 17.209], [7.094, 6.136, 15.061], [10.05, 3.628, 13.851], [7.353, 2.86, 19.291], [0.774, 6.897, 13.411]]}, "structure_after_r2SCAN": {"cell_angstrom": [10.5, 10.5, 28.0], "elements": "O O Si O Si O O O O O Si Si O O O O O O O Si O O Si O O O O O Si O O O O Si O Si O Si O O Si O O O Si O O O Si O Si Si Si Si Si O O O O O O O O O Si Si Si Si O Si O Si O O O Hf O O O O O O O Hf Hf O O O O O Hf Hf O O O O O O Hf Hf O O Hf O Hf O O Hf Hf O Hf Hf O O Hf O Hf O O Hf O O O O O O Hf O Hf O O Hf O O O Hf O Hf Hf O O Hf Hf O Ca Ca O O Li O Ca O Ca Ca O O Ca O Li", "tags": "111011001000011111000100110010101011101010011011010000000011000001111111212212121112222111212211112111111221122112221222212122221122111211222112111111111111111", "positions_angstrom": [[3.272, 2.666, 15.15], [10.239, 4.747, 9.518], [2.48, 0.274, 9.38], [2.556, 7.418, 8.672], [2.17, 3.891, 15.078], [0.825, 3.484, 14.344], [2.048, 0.667, 7.845], [3.734, 3.728, 5.911], [1.485, 9.544, 9.822], [0.396, 8.59, 7.627], [4.088, 7.032, 8.322], [5.14, 9.681, 6.793], [4.251, 5.845, 7.234], [5.499, 2.636, 12.491], [5.56, 10.132, 12.586], [5.344, 1.912, 16.868], [0.039, 7.409, 9.785], [0.854, 5.91, 11.624], [7.866, 5.01, 7.522], [4.957, 4.532, 6.596], [5.914, 10.472, 7.994], [8.309, -0.013, 9.162], [1.022, 4.642, 8.485], [4.654, 8.32, 7.532], [7.508, 1.639, 10.934], [6.509, 8.919, 10.233], [7.579, 8.41, 7.823], [7.849, 2.363, 8.262], [0.636, 2.044, 11.041], [9.134, 9.117, 5.751], [1.39, 3.456, 11.559], [1.551, 3.405, 7.573], [7.151, 4.302, 9.864], [1.189, 8.236, 8.975], [7.449, 8.402, 12.714], [10.137, 6.055, 10.506], [4.88, 7.764, 12.023], [7.139, 3.821, 8.342], [3.466, 5.422, 11.723], [9.204, 5.132, 5.379], [2.04, 4.865, 11.147], [6.347, 9.361, 5.717], [3.873, 10.435, 6.12], [2.241, 4.922, 9.529], [6.159, 8.87, 11.827], [7.524, 7.031, 5.636], [6.066, 5.565, 11.796], [1.981, 1.495, 10.335], [2.306, 0.413, 6.261], [3.948, 0.011, 9.864], [7.704, 5.474, 5.974], [7.001, 9.549, 8.817], [0.225, 5.644, 5.767], [2.143, 3.384, 6.031], [7.676, 8.526, 6.198], [5.615, 3.677, 7.813], [6.231, 4.824, 5.567], [2.024, 1.841, 5.528], [4.826, 6.56, 9.674], [9.935, 2.071, 9.909], [0.423, 7.21, 5.311], [0.58, 5.734, 7.361], [1.295, 9.807, 5.596], [1.266, 4.502, 5.202], [0.193, 8.676, 6.036], [4.751, 6.338, 11.264], [7.461, 4.966, 11.267], [8.424, 1.542, 9.581], [8.666, 6.065, 11.18], [6.736, 1.4, 17.57], [7.801, 1.708, 13.637], [7.066, 2.326, 12.369], [8.494, 6.456, 20.395], [-0.415, 2.409, 18.314], [6.745, 9.209, 22.168], [4.997, 7.92, 21.788], [3.311, -0.159, 18.566], [1.499, 3.936, 20.205], [2.641, 9.716, 13.776], [3.249, 1.526, 22.227], [3.278, 2.55, 18.292], [10.125, 8.321, 13.837], [1.694, 7.476, 16.013], [8.501, 2.678, 21.793], [-0.254, 0.092, 20.694], [5.003, 3.928, 20.208], [-0.25, 1.526, 22.222], [8.131, 1.837, 16.818], [-0.236, -0.277, 18.585], [8.811, 9.843, 16.46], [8.495, 7.921, 21.787], [8.557, 8.731, 17.994], [3.242, 9.21, 22.163], [6.746, 6.769, 22.215], [3.339, 5.108, 18.508], [1.389, 1.972, 16.772], [5.007, 4.813, 16.494], [6.684, 7.831, 18.067], [6.746, 5.337, 20.688], [-0.385, 0.844, 16.88], [6.668, -0.052, 18.326], [1.698, 4.606, 16.549], [4.882, 8.907, 17.934], [0.042, 0.458, 14.859], [1.466, 8.761, 18.174], [3.244, 6.771, 22.214], [3.246, 3.966, 22.16], [1.353, 3.443, 18.199], [1.138, 9.22, 14.834], [-0.258, 9.212, 22.159], [3.245, 5.34, 20.688], [6.674, 6.185, 16.695], [6.718, 5.092, 18.512], [6.751, 1.524, 22.229], [3.247, 0.092, 20.7], [-0.252, 3.967, 22.156], [3.269, 6.192, 16.709], [5.0, 9.179, 20.21], [1.497, 6.459, 20.39], [5.001, 2.675, 21.795], [1.499, 1.207, 20.406], [4.49, 10.004, 16.304], [4.996, 6.453, 20.398], [-0.214, 7.69, 18.108], [1.494, 9.182, 20.205], [8.499, 3.932, 20.205], [1.5, 2.678, 21.791], [5.0, 1.203, 20.413], [3.27, 1.113, 16.826], [0.13, 1.254, 12.299], [8.497, 1.207, 20.409], [6.748, 0.09, 20.702], [-0.25, 4.9, 18.522], [3.033, 5.234, 14.628], [8.293, 4.641, 16.447], [1.496, 7.923, 21.784], [4.893, 7.389, 16.299], [4.975, 3.668, 18.165], [-0.254, 5.342, 20.683], [6.751, 3.965, 22.163], [8.491, 9.182, 20.208], [8.498, 3.658, 18.154], [8.327, 7.16, 14.176], [-0.253, 6.771, 22.21], [3.98, 0.978, 11.875], [5.072, 4.244, 14.207], [8.342, 7.348, 16.183], [9.572, 5.722, 14.136], [1.002, 1.692, 13.891], [3.207, 7.719, 18.19], [-0.231, 6.062, 16.523], [7.879, 3.828, 12.327], [9.049, -0.086, 13.222], [4.608, 8.9, 14.379], [1.569, 10.05, 16.665], [6.67, 6.055, 14.592], [9.064, 3.574, 14.402], [6.753, 2.563, 18.73], [0.559, 6.501, 13.438]]}, "run_times": ["melt and quench of 2 cells with the learned potential PET-MAD, 64 runs (159 atoms): 1,928 to 5,851 s each on 4 vCPUs (AMD EPYC, Intel Xeon).", "r²SCAN relaxation, 124 runs (159 atoms): 124 to 1,254 s each on 16 vCPUs (AMD EPYC, Intel Xeon).", "HSE06 single point, 4 runs (159 atoms): 362 to 1,818 s each on 16 vCPUs (AMD EPYC, Intel Xeon)."]}